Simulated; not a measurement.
{"formula": "Li2TiIr2ZnGa2", "space_group": "P-4m2", "property": "electric field gradients and quadrupole couplings", "method": {"name": "r²SCAN", "program": "dft", "known_error": "These runs use's own PAW data, which differ from the ground state's."}, "notes": ["The gradients are for atoms at rest. Vzz is the tensor's principal value of largest size. A coupling is the size of eQVzz/h, for the isotope's tabulated quadrupole moment Q (Stone, IAEA, INDC(NDS)-0833, 2021). A site's number counts its element's sites in the structure's order.", "Spin–orbit coupling is left out, which can move the gradients at and beside Ir. In our tests it moved some heavy elements' by next to nothing, and Bi's in Bi₂Se₃ by over half."], "caution": "Some of these results are doubtful; see the notes after them.", "structure": {"cell": {"a": 4.26, "c": 6.075}, "sites": [["Li", "2g", 0, 0.5, 0.2712], ["Ti", "1a", 0, 0, 0], ["Ir", "2g", 0, 0.5, 0.7578], ["Zn", "1c", 0.5, 0.5, 0.5], ["Ga", "1b", 0.5, 0.5, 0], ["Ga", "1d", 0, 0, 0.5]], "relaxed_in": "r²SCAN", "starting_structure": "a calculated one from the Open Quantum Materials Database"}, "values": {"sites": {"Li": {"Vzz_1e21_V_per_m2": 0.01}, "Ti": {"Vzz_1e21_V_per_m2": -1.27, "asymmetry": 0.0, "isotope": "49Ti", "quadrupole_coupling_size_MHz": 7.59, "highest_NQR_line_MHz": 1.63}, "Ir": {"Vzz_1e21_V_per_m2": 2.83, "asymmetry": 1.0, "isotope": "191Ir", "quadrupole_coupling_size_MHz": 55.9, "highest_NQR_line_MHz": 32.2}, "Zn": {"Vzz_1e21_V_per_m2": 1.46, "asymmetry": 0.0, "isotope": "67Zn", "quadrupole_coupling_size_MHz": 4.32, "highest_NQR_line_MHz": 1.3}, "Ga1": {"Vzz_1e21_V_per_m2": 3.66, "asymmetry": 0.0, "isotope": "69Ga", "quadrupole_coupling_size_MHz": 15.1, "highest_NQR_line_MHz": 7.57}, "Ga2": {"Vzz_1e21_V_per_m2": -5.44, "asymmetry": 0.0, "isotope": "69Ga", "quadrupole_coupling_size_MHz": 22.5, "highest_NQR_line_MHz": 11.3}}}, "ground_state": {"method": "r²SCAN", "program": "dft", "energy_above_hull_meV_per_atom": 4, "magnetic_order": "none"}, "notes_on_the_results": {"notes": ["By Löwdin's projections in the DFT code, Ir's d orbitals hold 8.22 electrons, and dxy + dx²−y² − (dxz + dyz)/2 − dz² is −0.08, with z along the axis of Vzz. These counts move charge from anions to cations, so they compare only between sites with like neighbours, and to about 0.03 electron. A positive imbalance makes Vzz more positive, but uneven p orbitals, which aren't counted, often outweigh it.", "The gradient at Ir is less sure than the known error says.", "At Li, Ti, Zn, Ga1 and Ga2, a coarser mesh of k-points may change the gradient by up to a quarter, or by 0.04 × 10²¹ V/m² where it is small.", "At Li the asymmetry comes out as 0.99, and 7Li's coupling and highest NQR line as 0.014 and 0.008 MHz. Only Vzz is given as a value, and it shows only that the gradient is near zero, since in a metal so small a one may be mostly the k-mesh's noise.", "Where the asymmetry is near 1, Vzz's sign and axis say little."]}, "run_times": {"this_property": ["r²SCAN single point with electric field gradients (8 atoms, 3,528 k-points): 2.5 min on 4 vCPUs (Intel Xeon).", "r²SCAN single point with electric field gradients on a coarser k-mesh as a check (8 atoms, 1,694 k-points): 28 s on 4 vCPUs (Intel Xeon).", "r²SCAN single point (8 atoms, 768 k-points): 38 s on 4 vCPUs (Intel Xeon).", "Together these used 14 vCPU-minutes."]}}